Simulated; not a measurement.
{"formula": "Bi4Si3O12", "space_group": "I-43d", "property": "the elastic constants, and the bulk, shear and Young's moduli, in a hybrid", "method": {"name": "small strains in a hybrid, starting from the crystal as relaxed in B3LYP", "program": "dft", "run_in": "B3LYP", "as_run": ["The DFT code strained the relaxed crystal in B3LYP. Its stresses are corrected for a coarse k-mesh by runs of r²SCAN."], "in_general": "The crystal is strained slightly along each independent direction, in the hybrid that relaxed it and its own magnetic order. Each cell's atoms are relaxed on a coarse k-mesh, and r²SCAN's change of stress on a fine one corrects for that, except in a magnetic or correlated insulator, or where a strain nearly closes r²SCAN's gap. The moduli are Hill's means at 0 K. The DFT code relaxes the crystal and each strained cell's atoms, and gives the stresses. Our own scripts combine them and fit the constants."}, "notes": ["The DFT code strained the relaxed crystal in B3LYP. Its stresses are corrected for a coarse k-mesh by runs of r²SCAN."], "structure": {"cell": {"a": 10.491}, "sites": [["Bi", "16c", 0.0891, 0.0891, 0.0891], ["Si", "12a", 0.375, 0, 0.25], ["O", "48e", 0.039, 0.1158, 0.6911]], "relaxed_in": "B3LYP", "starting_structure": "a measured one from the Crystallography Open Database"}, "values": {"bulk_modulus_in_GPa": 51, "shear_modulus_in_GPa": 50, "Young's_modulus_in_GPa": 114}, "notes_on_the_results": {"notes": ["Elastic constants in GPa (atoms relaxed under strains of about 1%): C₁₁ = 119, C₁₂ = 16.4, C₄₄ = 49.8.", "A polycrystal, by Hill's mean: bulk modulus 50.6 GPa, shear modulus 50.4 GPa, Young's modulus 114 GPa, Poisson's ratio 0.13.", "Held at the hybrid's lattice and not its own, and with its atoms relaxed, r²SCAN gives a bulk modulus of 42.0 GPa and a shear modulus of 48.7 GPa."]}, "run_times": {"this_calculation": ["r²SCAN relaxation in a fixed cell for the elastic constants, 3 runs (38 atoms, 32 k-points): from 28 s (4 steps) to 2.8 min (6 steps) on 16 vCPUs (Intel Xeon), summing to 4.4 min.", "B3LYP relaxation in a fixed cell for the elastic constants, 2 runs (38 atoms, 2×2×2 k-mesh, 4 steps): 33 to 59 s each on 16 vCPUs (AMD EPYC).", "r²SCAN single point for the elastic constants, 4 runs (38 atoms): from 22 s (2×2×2 k-mesh) to 61 s (32 k-points) on 4 vCPUs (Intel Xeon), summing to 2.8 min.", "Together these used 1.8 vCPU-hours."]}}